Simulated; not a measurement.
{"formula": "Rb2EuBr5", "space_group": "Pnma", "property": "Mössbauer parameters", "of": {"nucleus": "151Eu"}, "method": {"name": "r²SCAN+rVV10", "program": "dft", "known_error": "In our tests its isomer shifts missed 26 measured ones by 1.3 mm/s on average, of a range of 14."}, "notes": ["The parameters are for atoms at rest. Velocities are for the γ ray of 21.54 keV. The coupling is eQVzz, for the ground level's tabulated quadrupole moment Q of +903 mb (Stone, IAEA, INDC(NDS)-0833, 2021).", "The isomer shift is against EuF₃, from the density at the nucleus by a straight line that is fitted to the measured shifts of 26 sites. It spreads the shifts of Eu(II) about half as widely again as they are measured. For Eu(III) it has held only in oxides and a fluoride. Beside Cl and Br, r²SCAN left that ion partly divalent, and its shift 4 mm/s too low. We haven't compared this nucleus's calculated couplings with measured ones.", "Spin–orbit coupling is left out, which can move the gradients at and beside Eu. In our tests it moved some heavy elements' by next to nothing, and Bi's in Bi₂Se₃ by over half.", "The gradients are those of the magnetic state, whose order, uneven filling of the orbitals or slight distortion can give a site a gradient or an asymmetry that the structure's symmetry forbids.", "The remaining notes are on the crystal's structure and ground state.", "r²SCAN puts Eu's filled 4f levels too high, which narrows the gap of a compound of divalent Eu or closes it, and its volume can be 5% too small. It also binds trivalent Eu too weakly, by about 0.6 eV for each Eu atom beyond its usual error, in our test against measurement.", "Beside the open 4f shell of trivalent Ce, Eu or Yb, the gap in r²SCAN+rVV10 usually opens at the 4f levels, and was 4 to 8 times too narrow in our tests on five oxides.", "r²SCAN+rVV10 can choose the wrong magnetic order, or give one to a crystal that really has none."], "caution": "The crystal's structure or ground state is in some doubt; see the notes after the results.", "structure": {"cell": {"a": 13.44, "b": 9.4, "c": 8.402}, "sites": [["Rb", "8d", 0.1689, 0.0091, 0.0742], ["Eu", "4c", 0.0044, 0.25, 0.5655], ["Br", "4c", 0.0073, 0.25, 0.9207], ["Br", "4c", 0.1882, 0.25, 0.3903], ["Br", "4c", 0.2949, 0.25, 0.8529], ["Br", "8d", 0.0712, 0.5423, 0.6724]], "relaxed_in": "r²SCAN+rVV10", "starting_structure": "a guess, made by putting other elements into another crystal's structure, and relaxing or resizing it with learned potentials"}, "values": {"sites": {"Eu": {"isomer_shift_mm_per_s": -2.9, "quadrupole_coupling_mm_per_s": null}}}, "ground_state": {"method": "r²SCAN+rVV10", "program": "dft", "energy_above_hull_meV_per_atom": 0, "magnetic_order": "ferromagnetic", "kind_of_order_is_decided_in_this_method": false}, "notes_on_the_results": {"notes": ["At Eu the calculation gives a quadrupole coupling eQVzz of −4.80 mm/s, from Vzz = −3.82 at 33° to its shortest bond (to Br) and η = 0.49, with Vzz in 10²¹ V/m².", "No quadrupole coupling is given as a value, since the f shell isn't half full, and this calculation can't be relied on for which of its orbitals are filled.", "No hyperfine field is given, since in our tests at Eu and Gd its contact part was 3 to 8 times the whole measured field.", "The remaining notes are on the crystal's structure and ground state.", "Its Eu has a moment of about 6 μB, which marks it as trivalent, or nearly so. The real trivalent ion has no moment in its ground state, since its orbital moment, which is left out here, cancels its spin. r²SCAN+rVV10 also puts its one empty majority-spin 4f level at or just above the Fermi level, which closes any real gap or makes it far too narrow.", "The magnetic order is undecided, since the lowest states are too close to rank with confidence."]}, "run_times": {"this_property": ["r²SCAN+rVV10 single point with electric field gradients (32 atoms, 64 k-points, spin-polarised): 3.0 min on 16 vCPUs (Intel Xeon)."]}}